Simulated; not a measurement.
{"formula": "Na3Fe5O9", "space_group": "C2/c", "property": "magnetic ordering temperature, exchange couplings and magnons", "method": {"name": "r²SCAN linear response, with a classical Monte Carlo", "program": "The DFT code and UppASD 6.0.2"}, "notes": ["These values belong to the calculated collinear order, which may well not be the real one, and another order would have others.", "The spins are turned slightly, with all the electrons free to relax, and the energy is mapped on E = −Σ J e·e over pairs of unit vectors, so a positive J favours parallel spins.", "The response leaves out the U with which the crystal was relaxed.", "The model leaves out anisotropy, which can hold a collinear order against a small gain.", "The Curie–Weiss temperature is much rougher than an ordering temperature, and can have the wrong sign where couplings compete.", "A coupling's neighbours are the number of such pairs that an atom of its first site has, on average.", "With the same couplings, quantum spins S would have mean-field and Curie–Weiss temperatures (S + 1)/S times as large as these classical ones.", "An element's sites are numbered as they come in the structure.", "The remaining notes are on the crystal's structure and ground state.", "A non-collinear magnetic order, of which none was calculated, may be lower.", "In our tests on oxides, the gap in r²SCAN with a U missed measured ones by 0.5 eV on average, and was about as often too wide as too narrow.", "r²SCAN+U can choose the wrong magnetic order, or give one to a crystal that really has none."], "caution": "Some of these results are doubtful; see the notes after them.", "values": {"neel_temperature_K": null, "mean_field_temperature_K": null, "curie_weiss_temperature_K": -1390, "model_keeps_the_order": false, "magnon_bandwidth_meV": null, "mean_spins_with_what_they_induce_μB": {"Fe1": 4.78, "Fe2": 4.64, "Fe3": 4.67}, "chief_couplings": [{"pair": "Fe1–Fe1", "distance_Å": 3.09, "neighbours": 2, "spins": "opposed", "J_meV": -1.4}, {"pair": "Fe2–Fe2", "distance_Å": 3.14, "neighbours": 1, "spins": "opposed", "J_meV": -84.7}, {"pair": "Fe2–Fe3", "distance_Å": 3.3, "neighbours": 2, "spins": "opposed", "J_meV": -98.1}, {"pair": "Fe2–Fe3", "distance_Å": 3.3, "neighbours": 1, "spins": "opposed", "J_meV": -55.7}, {"pair": "Fe1–Fe3", "distance_Å": 3.32, "neighbours": 1, "spins": "opposed", "J_meV": -53.0}, {"pair": "Fe1–Fe3", "distance_Å": 3.32, "neighbours": 1, "spins": "parallel", "J_meV": -28.6}, {"pair": "Fe1–Fe3", "distance_Å": 3.34, "neighbours": 2, "spins": "half opposed", "J_meV": -32.1}, {"pair": "Fe1–Fe3", "distance_Å": 3.57, "neighbours": 1, "spins": "opposed", "J_meV": -58.9}, {"pair": "Fe1–Fe3", "distance_Å": 3.57, "neighbours": 1, "spins": "parallel", "J_meV": -43.1}, {"pair": "Fe1–Fe2", "distance_Å": 3.46, "neighbours": 2, "spins": "half opposed", "J_meV": -32.4}]}, "structure": {"cell": {"a": 13.425, "b": 12.045, "c": 5.313, "beta": 89.34}, "sites": [["Na", "4e", 0, 0.0941, 0.25], ["Na", "8f", 0.2371, 0.4216, 0.7331], ["Fe", "4e", 0, 0.5654, 0.25], ["Fe", "8f", 0.1162, 0.1784, 0.7175], ["Fe", "8f", 0.1401, 0.3391, 0.2176], ["O", "4e", 0, 0.9061, 0.25], ["O", "8f", 0.0828, 0.4483, 0.4292], ["O", "8f", 0.094, 0.3163, 0.8848], ["O", "8f", 0.1354, 0.2016, 0.3737], ["O", "8f", 0.2298, 0.1078, 0.8307]], "relaxed_in": "r²SCAN+U (U = 2.5 eV on Fe)", "starting_structure": "a measured one from the Crystallography Open Database"}, "ground_state": {"method": "r²SCAN+U", "program": "dft", "energy_above_hull_meV_per_atom": 10, "magnetic_order": "antiferromagnetic"}, "notes_on_the_results": {"notes": ["In this calculation it is an insulator. The moment on O2 (0.16 μB) counts as induced, and not as a spin. Induced moments are by Hirshfeld's partitioning.", "All of one atom's couplings add up to: Fe1 +54.1, Fe2 +344, Fe3 +276 meV. In such a sum each counts as positive where it favours this order. The model fades them out between 7 and 14 Å, and each sum is of the faded ones, though the chief couplings are given whole. Pairs that the crystal's symmetry relates have different couplings in this order, which no Heisenberg model on a rigid lattice would give. One cause may be that the order strains the cell, so that the pairs' lengths differ from those listed by up to 0.03 Å. The couplings are therefore averaged, and then add up to: Fe1 +1.77, Fe2 +339, Fe3 +254 meV. In the model, parallel spins lie 299 meV per spin above this order, with the structure held.", "Cooled in UppASD, the model ends in a spiral or canted state, 22 meV per spin below this order. That gain is 15.3% of the cooled state's energy. In that state the Fe1–Fe3 pairs at 3.32 Å that are parallel in this order have a mean cosine of −0.72, and the Fe1–Fe3 pairs at 3.57 Å that are parallel in this order have a mean cosine of −0.73. That is for the averaged couplings. With those that were calculated, a small turn lowers this order's energy markedly, so a canted state or another order may lie lower.", "In a classical Monte Carlo (UppASD) the cooled state orders at 428 K, against 1190 K in mean field. Since that state isn't the collinear order that was calculated, neither of its temperatures is given as a value. Couplings from small turns may not hold so far from the calculated order, so they suggest only that turning some spins would lower it.", "The response is on a k-mesh of 48 points, with a smearing of 0.05 eV.", "For Cr, Mn, Fe and Ni, r²SCAN's couplings are usually too strong (judging by Alaei et al., arXiv:2504.15764). Classical spins order too low, which partly hides that in the temperature.", "The remaining notes are on the crystal's structure and ground state.", "In its magnetic order, a distortion shifts atoms by up to 0.04 Å, which is averaged out in the structure that is given."]}, "run_times": {"this_property": ["r²SCAN single point (34 atoms, 40 k-points, spin-polarised, light settings): 24 s on 16 vCPUs (AMD EPYC).", "r²SCAN single point with exchange couplings (34 atoms, 48 k-points, spin-polarised): 14 min on 16 vCPUs (Intel Xeon).", "UppASD, classical Heisenberg Monte Carlo temperature scan with the model's ground state (10 spins and 1,372 couplings per cell, supercells of some thousands of spins): 8.0 min on 2 vCPUs (AMD EPYC).", "Together these used 4.1 vCPU-hours."]}}